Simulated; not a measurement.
{"formula": "Hf2ZrNiPd3As4", "space_group": "Pm", "property": "plasma frequency and Fermi velocity", "method": {"name": "r²SCAN", "program": "The DFT code and BoltzTraP2 26.3.1", "known_error": "In our tests on 28 metals, its plasma frequencies missed the measured ones by 13% in the median and were mostly too high, most of all in the magnets Fe and FeSn, at 1.7 and 2.6 times the measured."}, "notes": ["BoltzTraP2 interpolated the bands from 774 irreducible k-points. The sums over the Fermi surface are at 300 K, without spin–orbit coupling. The plasma frequency is Drude's, unscreened. All electrons are taken to have one mean free path λ, which isn't calculated. Correlations that make electrons heavier are left out."], "caution": "Some of these results are doubtful; see the notes after them.", "values": {"plasma_frequency_eV": 0.93, "rms_fermi_velocity_1e5_m_per_s": 2.44, "resistivity_times_mean_free_path_1e-16_ohm_m2": 152, "lowest_plasma_frequency_eV": 0.69, "highest_plasma_frequency_eV": 1.05, "resistivity_times_mean_free_path_along_best_axis_1e-16_ohm_m2": 107, "resistivity_times_mean_free_path_along_worst_axis_1e-16_ohm_m2": 297}, "structure": {"cell": {"a": 6.552, "b": 3.877, "c": 7.56, "beta": 90.45}, "sites": [["Hf", "1a", 0, 0, 0], ["Hf", "1b", 0.4282, 0.5, 0.4839], ["Zr", "1a", 0.5012, 0, 0.8568], ["Ni", "1a", 0.1131, 0, 0.6257], ["Pd", "1a", 0.5866, 0, 0.2366], ["Pd", "1b", 0.3112, 0.5, 0.1133], ["Pd", "1b", 0.8245, 0.5, 0.7303], ["As", "1a", 0.1763, 0, 0.3184], ["As", "1a", 0.7228, 0, 0.5439], ["As", "1b", 0.2091, 0.5, 0.788], ["As", "1b", 0.726, 0.5, 0.0557]], "relaxed_in": "r²SCAN", "starting_structure": "a calculated one from the Open Quantum Materials Database"}, "ground_state": {"method": "r²SCAN", "program": "dft", "energy_above_hull_meV_per_atom": 22, "magnetic_order": "none"}, "notes_on_the_results": {"notes": ["The plasma frequency is 1.05 eV along b, 1.00 at 6° from [101] and 0.69 at 2° from [10−1], with a root mean square of 0.93. On their own k-mesh, these sums have 0.096 states per eV and atom at the Fermi level.", "The resistivity times λ is 107 × 10⁻¹⁶ Ω m² along b, 142 at 8° from [101] and 297 along [10−1], with a harmonic mean of 152.", "In this method it has few carriers, whose number rests on a slight overlap of the bands, so these figures are only rough."]}, "run_times": {"this_property": ["r²SCAN single point with band energies, 5 runs (11 atoms, 240 k-points): from 29 s (bands at 110 k-points) to 92 s (bands at 774 k-points) on 16 vCPUs (Intel Xeon), summing to 5.2 min.", "BoltzTraP2, band interpolation and Boltzmann transport, 3 runs (11 atoms, 4 bands): from 2 s (110 irreducible k-points) to 4 s (774 irreducible k-points) on 4 vCPUs (Intel Xeon), summing to 8 s.", "Together these used 83 vCPU-minutes."]}}